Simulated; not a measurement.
{"formula": "BaTiV2O8", "space_group": "P-3m1", "property": "Seebeck coefficient against doping and temperature", "of": {"carriers": "holes"}, "method": {"name": "Boltzmann equation at a constant relaxation time, on HSE06's bands with spin–orbit coupling, as our own script fitted them to its levels and r²SCAN's", "program": "The DFT code and BoltzTraP2 26.3.1", "known_error": "In our only tests with gaps over 1 eV in r²SCAN, on three oxides and TiCoSb, whose gaps reach 2.2 eV, it fell short of all 14 measured coefficients, typically by a third."}, "notes": ["BoltzTraP2 interpolated the bands from 70 k-points that symmetry leaves distinct, and misses further points near the edges by about 1 meV.", "Each mass is that of one parabolic band with as many holes and the same conductivity or Seebeck coefficient.", "While one sign of carrier conducts, the coefficient depends on how the relaxation time changes with energy, and not on its length. The second set of values has scattering in proportion to the density of states, which in doped crystals missed measurements by more, nearly always falling short, and sometimes had the wrong sign.", "Doping only moves the Fermi level in the static crystal's bands, which is crude at 10²¹ per cm³. Phonon drag and polarons are left out, and whether the crystal can be so doped or so heated isn't calculated.", "The remaining notes are on the crystal's structure and ground state.", "In our tests on thirteen oxides of pentavalent V, the gap in r²SCAN was from 13% narrower than the measured one to 30% wider, and more often wider."], "caution": "Some of these results are doubtful; see the notes after them.", "values": {"net_doping_per_cm3": [1e+18, 1e+19, 1e+20, 1e+21], "seebeck_coefficient_microvolt_per_K": {"300 K": [628, 430, 232, 56], "600 K": [696, 498, 301, 121], "900 K": [753, 554, 357, 175]}, "seebeck_coefficient_with_scattering_by_density_of_states_microvolt_per_K": {"300 K": [620, 421, 225, 35], "600 K": [669, 471, 272, 67], "900 K": [701, 503, 304, 104]}, "seebeck_coefficient_by_axis_microvolt_per_K": {"a": {"300 K": [628, 430, 232, 54], "600 K": [692, 494, 296, 111], "900 K": [743, 545, 348, 163]}, "c": {"300 K": [748, 560, 403, 411], "600 K": [1009, 810, 606, 344], "900 K": [947, 749, 547, 320]}}, "conductivity_over_relaxation_time_1e18_per_ohm_m_s": {"300 K": [0.014, 0.14, 1.4, 13], "600 K": [0.013, 0.13, 1.2, 11], "900 K": [0.01, 0.1, 1.0, 9.1]}, "conductivity_over_relaxation_time_by_axis_1e18_per_ohm_m_s": {"a": {"300 K": [0.021, 0.21, 2.0, 19], "600 K": [0.019, 0.19, 1.8, 16], "900 K": [0.015, 0.15, 1.5, 13]}, "c": {"300 K": [4.7e-05, 0.00047, 0.0047, 0.25], "600 K": [0.00053, 0.0054, 0.059, 1.4], "900 K": [0.0015, 0.015, 0.15, 2.1]}}, "fermi_level_below_the_valence_band_top_eV": {"300 K": [-0.14, -0.08, -0.01, 0.12], "600 K": [-0.31, -0.19, -0.07, 0.1], "900 K": [-0.52, -0.34, -0.16, 0.05]}, "conductivity_mass_in_electron_masses": {"300 K": [2.0, 2.0, 2.1, 2.2], "600 K": [2.2, 2.2, 2.3, 2.6], "900 K": [2.7, 2.7, 2.7, 3.1]}, "seebeck_mass_in_electron_masses": {"300 K": [2.8, 2.8, 2.7, 1.9], "600 K": [2.4, 2.4, 2.4, 2.3], "900 K": [2.5, 2.5, 2.5, 2.6]}, "highest_power_factor_over_relaxation_time_1e10_W_per_m_K2_s": {"300 K": 8.2, "600 K": 17, "900 K": 28}, "doping_at_that_power_factor_per_cm3": {"300 K": 2e+20, "600 K": 5e+20, "900 K": 1e+21}, "seebeck_coefficient_at_that_power_factor_microvolt_per_K": {"300 K": 167, "600 K": 162, "900 K": 175}, "gap_of_these_bands_eV": 3.74}, "structure": {"cell": {"a": 5.505, "c": 7.115}, "sites": [["Ba", "1a", 0, 0, 0], ["Ti", "1b", 0, 0, 0.5], ["V", "2d", "1/3", "2/3", 0.2603], ["O", "2d", "1/3", "2/3", 0.029], ["O", "6i", 0.1607, 0.8393, 0.3331]], "relaxed_in": "r²SCAN", "starting_structure": "a calculated one, made by putting other elements into a structure from the Materials Project or the Crystallography Open Database and relaxing it with the learned potential PET-OMat"}, "ground_state": {"method": "r²SCAN", "program": "dft", "energy_above_hull_meV_per_atom": 0, "magnetic_order": "none"}, "notes_on_the_results": {"notes": ["The bands are r²SCAN's, corrected by a fit to HSE06's own levels at 52 k-points. Near the edges the fit misses a point that is left out of it by about 1 meV, on average.", "The bands have a gap of 3.74 eV, against a gap of 2.66 eV in r²SCAN with spin–orbit coupling.", "Within 0.3 eV of their top, the valence bands have maxima at Γ (one valley).", "The values without an axis are for grains of all orientations side by side. It can conduct under 5% as well along c as it does at best, so the coefficient there is of little use.", "The highest power factor is sought among the dopings of 10¹⁷ to 10²¹ per cm³ that give the coefficient the carriers' own sign, and leave the Fermi level within 0.5 eV of the gap. At 900 K it is still rising at one of those limits."]}, "run_times": {"this_property": ["r²SCAN+SOC single point with band energies, 3 runs (12 atoms, 4×4×4 k-mesh): from 7 s (bands at 6 k-points) to 21 s (bands at 38 k-points) on 16 vCPUs, summing to 48 s.", "Gaussian-process model of a hybrid's correction to the bands, 3 runs: 1 to 2 s each on 4 vCPUs (AMD EPYC), summing to 5 s.", "HSE06+SOC single point with band energies, 2 runs (12 atoms, 18 k-points, light settings): 2.3 min (bands at 26 k-points) and 3.6 min (bands at 20 k-points) on 16 vCPUs (Intel Xeon).", "BoltzTraP2, band interpolation and Boltzmann transport (12 atoms, 9 bands, 70 irreducible k-points): 4 s on 4 vCPUs (AMD EPYC).", "BoltzTraP2, band interpolation and search for valleys (12 atoms, 9 bands, 70 irreducible k-points): 2 s on 4 vCPUs (AMD EPYC).", "Together these used 1.8 vCPU-hours."]}}